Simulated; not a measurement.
{"formula": "CaGaSbO5", "space_group": "C2/c", "property": "band gap", "method": {"name": "HSE06, without phonons or spin–orbit coupling, but for the values that name the coupling", "program": "dft"}, "notes": ["The change that spin–orbit coupling makes to the gap is from HSE06 made self-consistent with it."], "structure": {"cell": {"a": 6.73, "b": 9.093, "c": 7.323, "beta": 114.33}, "sites": [["Ca", "4e", 0, 0.333, 0.25], ["Ga", "4e", 0, 0.6858, 0.25], ["Sb", "4a", 0, 0, 0], ["O", "4e", 0, 0.0781, 0.25], ["O", "8f", 0.1069, 0.2011, 0.6037], ["O", "8f", 0.1917, 0.4472, 0.9219]], "relaxed_in": "r²SCAN", "starting_structure": "a calculated one from the Alexandria database"}, "values": {"band_gap_eV": 4.35, "gap_type": "direct", "valence_top_at": "Γ", "conduction_bottom_at": "Γ", "least_direct_gap_eV": 4.35, "band_gap_with_spin_orbit_eV": 4.35, "least_direct_gap_with_spin_orbit_eV": 4.35}, "ground_state": {"method": "r²SCAN", "program": "dft", "energy_above_hull_meV_per_atom": 0, "band_gap_eV": 3.25, "band_gap_with_spin_orbit_eV": 3.25, "magnetic_order": "none"}, "notes_on_the_results": {"on_the_method": {"known_error": "In our tests on crystals other than halides to which it gave 4 to 6 eV, HSE06 missed 14 measured band gaps by 0.4 eV on average, nearly always too narrow, and 28 edges of absorption by as much, either way."}}, "run_times": {"this_property": ["HSE06 single point with band energies (16 atoms, 30 k-points, bands at 4 k-points): 20 s on 16 vCPUs (AMD EPYC).", "HSE06 single point (16 atoms, 3×3×3 k-mesh): 13 s on 16 vCPUs (AMD EPYC).", "HSE06+SOC single point (16 atoms, 3×3×3 k-mesh): 71 s on 16 vCPUs (AMD EPYC).", "Together these used 28 vCPU-minutes."]}}